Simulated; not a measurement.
{"formula": "KZn2(BO3)Br2", "space_group": "R32", "property": "Seebeck coefficient against doping and temperature", "of": {"carriers": "electrons"}, "method": {"name": "Boltzmann equation at a constant relaxation time, on HSE06's bands with spin–orbit coupling", "program": "The DFT code and BoltzTraP2 26.3.1", "known_error": "In our only tests with gaps over 1 eV in r²SCAN, on three oxides and TiCoSb, whose gaps reach 2.2 eV, it fell short of all 14 measured coefficients, typically by a third. Our tests had bands that were fitted to HSE06's levels at fewer k-points. Our checks add no k-points between the lines that a note describes, so a value can occasionally be off by several times what they show, above all where many bands cross near an edge, as in a supercell."}, "notes": ["Each mass is that of one parabolic band with as many electrons and the same conductivity or Seebeck coefficient.", "The values without an axis are for grains of all orientations side by side.", "While one sign of carrier conducts, the coefficient depends on how the relaxation time changes with energy, and not on its length. The second set of values has scattering in proportion to the density of states, which in doped crystals missed measurements by more, nearly always falling short, and sometimes had the wrong sign.", "The highest power factor is sought among the dopings of 10¹⁷ to 10²¹ per cm³ that give the coefficient the carriers' own sign, and leave the Fermi level within 0.5 eV of the gap.", "Doping only moves the Fermi level in the static crystal's bands, which is crude at 10²¹ per cm³. Phonon drag and polarons are left out, and whether the crystal can be so doped or so heated isn't calculated.", "The remaining notes are on the crystal's structure and ground state.", "The gap in r²SCAN is typically 20 to 30% too narrow, by our tests."], "caution": "Some of these results are doubtful; see the notes after them.", "values": {"net_doping_per_cm3": [1e+18, 1e+19, 1e+20, 1e+21], "seebeck_coefficient_microvolt_per_K": {"300 K": [-386, -197, -60, null], "600 K": [-477, -282, -112, null], "900 K": [-530, -333, -152, null]}, "seebeck_coefficient_with_scattering_by_density_of_states_microvolt_per_K": {"300 K": [-342, -157, -38, null], "600 K": [-429, -236, -77, null], "900 K": [-480, -285, -110, null]}, "seebeck_coefficient_by_axis_microvolt_per_K": {"a": {"300 K": [-386, -197, -60, null], "600 K": [-476, -282, -112, null], "900 K": [-530, -334, -152, null]}, "c": {"300 K": [-387, -198, -61, null], "600 K": [-477, -282, -112, null], "900 K": [-530, -333, -151, null]}}, "conductivity_over_relaxation_time_1e18_per_ohm_m_s": {"300 K": [0.064, 0.63, 6.0, null], "600 K": [0.062, 0.62, 5.9, null], "900 K": [0.06, 0.6, 5.8, null]}, "conductivity_over_relaxation_time_by_axis_1e18_per_ohm_m_s": {"a": {"300 K": [0.061, 0.61, 5.8, null], "600 K": [0.059, 0.59, 5.7, null], "900 K": [0.058, 0.58, 5.6, null]}, "c": {"300 K": [0.069, 0.68, 6.5, null], "600 K": [0.067, 0.67, 6.4, null], "900 K": [0.065, 0.65, 6.3, null]}}, "fermi_level_above_the_conduction_band_bottom_eV": {"300 K": [-0.05, 0.02, 0.17, null], "600 K": [-0.16, -0.03, 0.16, null], "900 K": [-0.28, -0.1, 0.14, null]}, "conductivity_mass_in_electron_masses": {"300 K": [0.44, 0.44, 0.47, null], "600 K": [0.45, 0.46, 0.47, null], "900 K": [0.47, 0.47, 0.49, null]}, "seebeck_mass_in_electron_masses": {"300 K": [0.43, 0.44, 0.44, null], "600 K": [0.44, 0.44, 0.45, null], "900 K": [0.44, 0.44, 0.45, null]}, "highest_power_factor_over_relaxation_time_1e10_W_per_m_K2_s": {"300 K": 2.7, "600 K": 7.6, "900 K": 14}, "doping_at_that_power_factor_per_cm3": {"300 K": 3e+19, "600 K": 7e+19, "900 K": 1e+20}, "seebeck_coefficient_at_that_power_factor_microvolt_per_K": {"300 K": -129, "600 K": -136, "900 K": -139}, "gap_of_these_bands_eV": 5.23}, "structure": {"cell": {"a": 4.967, "c": 28.367}, "sites": [["K", "3a", 0, 0, 0], ["Zn", "6c", 0, 0, 0.1917], ["B", "3b", 0, 0, 0.5], ["O", "9e", 0.7234, 0, 0.5], ["Br", "6c", 0, 0, 0.2763]], "relaxed_in": "r²SCAN", "starting_structure": "a calculated one from the Open Quantum Materials Database"}, "ground_state": {"method": "r²SCAN", "program": "dft", "energy_above_hull_meV_per_atom": 0, "magnetic_order": "none"}, "notes_on_the_results": {"notes": ["HSE06's levels were calculated at every k-point. A rough fit to them, from r²SCAN's bands, served only to choose the first of those k-points.", "The bands have a gap of 5.23 eV, against a gap of 4.30 eV in r²SCAN with spin–orbit coupling.", "Within 0.3 eV of their bottom, the conduction bands have minima at Γ (one valley).", "The sums count the calculated bands' states within 1.2 eV of the band edges, with BoltzTraP2's limit on the Fermi function's argument (fd._FD_XMAX) set to 60. For the second set, our script finds the mean squared velocity at each energy in bins of 0.005 meV, on up to eight randomly shifted k-meshes.", "BoltzTraP2 interpolated the bands from 360 k-points that symmetry leaves distinct, and misses further points near the edges by about 1 meV. The crystal's lattice planes lie up to 9.5 Å apart, so each k-point near a band edge was put on a line of 16 across the zone, at right angles to those planes. As a check, the sums were repeated with lines of half as many, and with a Fourier series that is smoother from one line to the next, each time with other random shifts. That changes the given tables of Seebeck coefficients and conductivities by 1% or less, with a coefficient's size taken as at least 86 μV/K and at most 500.", "A null Seebeck coefficient at one doping is where the Fermi level would lie over 0.5 eV beyond the gap, which wasn't calculated."]}, "run_times": {"this_property": ["r²SCAN+SOC single point with band energies, 3 runs (9 atoms, 49 k-points): from 7 s (bands at 12 k-points) to 41 s (bands at 69 k-points) on 16 vCPUs (Intel Xeon), summing to 60 s.", "r²SCAN+SOC single point with band energies, 2 runs (9 atoms, 49 k-points): 21 s (bands at 8 k-points) and 30 s (bands at 7 k-points) on 4 vCPUs (Intel Xeon).", "Gaussian-process model of a hybrid's correction to the bands, 4 runs: 1 to 3 s each on 4 vCPUs (AMD EPYC), summing to 8 s.", "HSE06+SOC single point with band energies, 3 runs (9 atoms, 32 k-points, light settings): from 2.6 min to 4.9 min (both of those: bands at 18 k-points) on 16 vCPUs (Intel Xeon), summing to 11 min.", "HSE06+SOC single point with band energies, 3 runs (9 atoms, 32 k-points, light settings): from 9.8 min (bands at 83 k-points) to 49 min (bands at 150 k-points) on 16 vCPUs (Intel Xeon), summing to 82 min.", "BoltzTraP2, band interpolation and Boltzmann transport, 3 runs (9 atoms, 18 bands): from 22 s (360 irreducible k-points) to 28 s (184 irreducible k-points) on 4 vCPUs (Intel Xeon), summing to 74 s.", "BoltzTraP2, band interpolation and search for valleys (9 atoms, 18 bands, 59 irreducible k-points): 3 s on 4 vCPUs (Intel Xeon).", "Together these used 25 vCPU-hours."]}}